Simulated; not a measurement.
{"layers_of": "Me-amd", "formula": "C4H9N2", "series": "Only the coverage changes.", "abbreviations": {"Me-amd": "N,N'-dimethylacetamidinate, C4H9N2"}, "face": "NiSi(111)", "about": "Part of a network of reactions for the thermal atomic layer deposition of NiSi on itself. The slab was cut from the crystal at rev-vdW-DF2's lattice (a = 5.156, b = 3.364, c = 5.600 Å), and is 8.2 Å thick, with its lowest 57% of atoms held and Ni and Si outermost. In rev-vdW-DF2 it had the lowest surface energy, by only 1 to 3%, of 39 endings of 9 low-index faces that aren't polar, each in its smallest cell, at chemical potentials midway between those of the film's equilibria with its two neighbouring solids. In rev-vdW-DF2's tests of this slab with Cl, CO and an adatom, a finer k-mesh than the energies' moved an energy of adsorption by up to 0.01 eV (0.8%), a wider cell (where the site was the same) by 0.009 eV (0.7%), and more held layers by 0.03 eV (2.3%), where the percentages are of those energies' mean size.", "method": "Plane-wave PAW DFT in our DFT code. rev-vdW-DF2 made the structures and vibrations, from starts that learned potentials proposed, and r²SCAN+rVV10, optB88-vdW and RPBE are single points on those structures. optB88-vdW is close kin to rev-vdW-DF2, so their agreement shows little. RPBE has no dispersion, so it binds large fragments too weakly, to the slab and to each other. A star marks what is adsorbed. Energies are electronic, with no zero-point energy unless they say so. PET-MAD ran with D3 dispersion. The slab is Ni42Si48, with its lowest 51 atoms held, in a cell of 1.16 nm² by 27.5 Å, with a dipole correction. Its k-mesh is 2×2 shifted for structures and 3×3 shifted for energies, which are extrapolated from a Gaussian smearing of 0.2 eV. Each energy had a search for lower electronic states. rev-vdW-DF2's also tested for a magnet, and the other methods have spin only where it found one. Each layer is the lowest that was found with every copy whole and touching the slab, and with no atom of the slab over about 1.8 Å from its site. It has to repeat with the cell, so an order that doesn't fit is missed. Copies may not come within bonding distance, of about 1.25 single bonds, except by metal, Si or B atoms, or as bare P. Nothing here tests a layer against breaking up, or against a compound of the film. The cell holds only a few copies, and some counts can't pack evenly in it. So where the binding jumps, and by how much, depends on the cell as well as on the ligand. ", "known_errors": ["Against 9 binding energies of H, O and small molecules on Ru, Rh and Ir, derived from measurements, the mean absolute error was 0.33 eV (29% of the mean size) in rev-vdW-DF2, 0.49 (43%) in r²SCAN+rVV10, 0.33 (29%) in optB88-vdW and 0.29 (25%) in RPBE. In rev-vdW-DF2, all of them were too strong. RPBE's error is mostly that of NH₃ and two alkanes, which it binds too weakly or not at all. In rev-vdW-DF2, 7 differences between them of over 0.2 eV (0.61 on average) were 25% off, and 100% had the right sign. So rev-vdW-DF2 missed our pass mark (0.2 eV and 25%, with differences under 50% off and 85% right in sign). Trends between faces are barely tested. No measured case had a halogen, a precursor or a large ligand, or was on Mo or a compound.", "Against the 7 densest layers seen in vacuum on Ru and Rh, the mean absolute error was 0.10 of a layer (17% of the mean size) in rev-vdW-DF2, 0.14 (23%) in r²SCAN+rVV10, 0.10 (17%) in optB88-vdW and 0.08 (14%) in RPBE. Ours end where one more molecule binds by under 30 kT, partly at assumed temperatures, and Cl's and Br's were 56% and 31% too dense in rev-vdW-DF2, though slow sticking may limit the measured ones. Against 2 measured falls of binding with coverage on Ru, the mean absolute error was 0.18 eV (41% of the mean size) in rev-vdW-DF2, 0.15 (34%) in r²SCAN+rVV10, 0.18 (40%) in optB88-vdW and 0.07 (16%) in RPBE. So rev-vdW-DF2 met our pass mark (20% in the layers, and 0.2 eV and 50% in the falls). No measured case was of a large ligand, or on Mo or a compound.", "For 42 random fragments and faces, a search twice as long from another seed differed by 0.010 eV a copy on average over 216 counts (4% of their mean change with coverage), and 0.24 at worst, where no atom of the slab had moved by over 0.8 Å. Where one had, it was 0.037 eV a copy on average over 69 counts (11% of their mean change with coverage), and 0.23 at worst.", "In 54 random cases with no spin in the narrower cells, VASP's r²SCAN+rVV10 gave the changes in a copy's mean energy with coverage within 0.011 eV of this program's on average (2.4% of their mean size), and 0.05 eV at worst."], "search": "At each count the learned potential PET-MAD began 48 to 96 relaxations, of ordered and random arrangements and of changes to the lowest. Another learned potential also ranked the lowest, with short anneals. DFT relaxed up to 5 of each count, and a lower one may exist.", "reaction": "4 CH4(g) + 2 NH3(g) → Me-amd* + 6.5 H2(g)", "how_to_read": "A further copy's energy is the mean for those added since the row before. Structures have z from the clean slab's highest atom, and leave out H. Distances between copies leave out H.", "clean_face_in_rev-vdW-DF2": {"sides_Å": [[12.21, 0.0], [-3.64, 9.48]], "repeats_of_its_smallest_cell": 3, "work_function_eV": 4.92, "highest_atoms_Å": "Ni -0.80 9.46 -1.69; Ni 4.48 6.30 -1.69; Ni 9.76 3.14 -1.69; Ni 3.29 2.61 -1.37; Ni 4.93 8.94 -1.37; Ni -2.00 5.78 -1.37; Si 1.27 3.45 -0.60; Si 6.56 0.29 -0.60; Si 8.20 6.61 -0.60; Ni 5.72 2.53 -0.51; Ni 7.36 8.85 -0.51; Ni 0.44 5.69 -0.52; Si 0.93 0.04 -0.30; Si 2.57 6.36 -0.30; Si 7.86 3.20 -0.30; Si 4.21 4.40 -0.20; Si 9.50 1.24 -0.20; Si -1.07 7.57 -0.20; Ni 1.14 8.19 -0.25; Ni 6.43 5.03 -0.25; Ni -0.50 1.86 -0.25; Si 4.20 0.91 0.00; Si 5.84 7.23 0.00; Si -1.08 4.07 0.00"}, "layers": [{"copies": 1, "per_nm²": 0.9, "each_further_copy_eV": {"rev-vdW-DF2": 2.38, "r²SCAN+rVV10": 2.7, "optB88-vdW": 2.26, "RPBE": 4.42, "range": "2.16 eV, 73% of their mean size (0.44 eV without RPBE)", "signs": "agree"}, "in_rev-vdW-DF2": {"copies_by_their_bonds": {"N to 1 Si (×2)": 1}, "bonds_to_the_slab_Å": {"N–Si": "1.84 to 1.87"}, "mean_bader_charge_e": -0.88, "work_function_eV": 3.53, "largest_move_of_a_slab_atom_Å": 0.33, "structure_Å": "C 3.21 3.89 2.35; N 3.99 4.89 1.60; C 4.30 6.05 2.22; C 3.68 6.32 3.57; N 5.11 6.99 1.70; C 5.47 8.15 2.54"}}, {"copies": 2, "per_nm²": 1.7, "each_further_copy_eV": {"rev-vdW-DF2": 2.69, "r²SCAN+rVV10": 3.09, "optB88-vdW": 2.54, "RPBE": 4.72, "range": "2.18 eV, 67% of their mean size (0.55 eV without RPBE)", "signs": "agree"}, "mean_of_all_copies_eV": {"rev-vdW-DF2": 2.53, "r²SCAN+rVV10": 2.9, "optB88-vdW": 2.4, "RPBE": 4.57}, "in_rev-vdW-DF2": {"copies_by_their_bonds": {"N to 1 Ni; N to 1 Si": 1, "N to 1 Si (×2)": 1}, "bonds_to_the_slab_Å": {"N–Ni": "2.01", "N–Si": "1.82 to 1.87"}, "to_the_nearest_other_copy_Å": "3.90", "mean_bader_charge_e": -0.82, "work_function_eV": 2.75, "largest_move_of_a_slab_atom_Å": 0.37, "structure_Å": "C -2.11 5.38 2.44; N -1.48 4.23 1.79; C -1.03 3.19 2.54; C -1.01 3.33 4.05; N -0.59 2.11 1.94; C -0.11 0.99 2.75; C 3.18 3.90 2.36; N 3.94 4.91 1.61; C 4.21 6.09 2.21; C 3.54 6.38 3.53; N 5.02 7.03 1.69; C 5.27 8.24 2.48"}}, {"copies": 3, "per_nm²": 2.6, "each_further_copy_eV": {"rev-vdW-DF2": 2.72, "r²SCAN+rVV10": 3.17, "optB88-vdW": 2.54, "RPBE": 4.99, "range": "2.45 eV, 73% of their mean size (0.63 eV without RPBE)", "signs": "agree"}, "mean_of_all_copies_eV": {"rev-vdW-DF2": 2.6, "r²SCAN+rVV10": 2.99, "optB88-vdW": 2.44, "RPBE": 4.71}, "in_rev-vdW-DF2": {"copies_by_their_bonds": {"N to 1 Ni; N to 1 Si": 3}, "bonds_to_the_slab_Å": {"N–Ni": "2.02", "N–Si": "1.82"}, "to_the_nearest_other_copy_Å": "3.81 to 3.82", "mean_bader_charge_e": -0.74, "work_function_eV": 2.37, "largest_move_of_a_slab_atom_Å": 0.25, "structure_Å": "C 9.96 5.43 2.38; N 10.58 4.26 1.77; C 10.79 3.13 2.51; C 10.29 3.10 3.93; N 11.40 2.11 1.95; C 11.68 0.92 2.75; C -0.61 11.75 2.38; N 0.01 10.58 1.77; C 0.22 9.45 2.51; C -0.27 9.42 3.93; N 0.83 8.43 1.95; C 1.12 7.24 2.74; C 4.67 8.59 2.39; N 5.30 7.41 1.77; C 5.50 6.29 2.51; C 5.00 6.25 3.93; N 6.12 5.27 1.95; C 6.40 4.08 2.74"}}, {"copies": 4, "per_nm²": 3.5, "each_further_copy_eV": {"rev-vdW-DF2": 4.27, "r²SCAN+rVV10": 4.72, "optB88-vdW": 3.99, "RPBE": 7.64, "range": "3.65 eV, 71% of their mean size (0.73 eV without RPBE)", "signs": "agree"}, "mean_of_all_copies_eV": {"rev-vdW-DF2": 3.02, "r²SCAN+rVV10": 3.42, "optB88-vdW": 2.83, "RPBE": 5.44}, "in_rev-vdW-DF2": {"copies_by_their_bonds": {"N to 1 Ni; N to 1 Si": 2, "N to 1 Si (×2)": 2}, "bonds_to_the_slab_Å": {"N–Ni": "1.97 to 2.02", "N–Si": "1.85 to 1.97"}, "to_the_nearest_other_copy_Å": "2.97 to 3.18", "mean_bader_charge_e": -0.84, "work_function_eV": 1.84, "largest_move_of_a_slab_atom_Å": 0.44, "structure_Å": "C 2.40 7.89 2.49; N 1.13 7.82 1.82; C 0.06 7.38 2.44; C 0.12 7.06 3.92; N -1.09 7.21 1.74; C -2.31 6.85 2.45; C -2.32 3.54 2.38; N -1.05 3.85 1.74; C 0.10 3.76 2.44; C 0.01 3.68 3.95; N 1.27 3.69 1.80; C 2.50 3.97 2.53; C 6.61 4.18 2.84; N 6.35 5.35 2.01; C 6.03 6.47 2.61; C 6.03 6.62 4.12; N 5.69 7.56 1.87; C 5.40 8.81 2.55; C 0.08 0.31 2.47; N 1.34 0.48 1.76; C 2.44 0.79 2.44; C 2.34 0.84 3.96; N 3.62 1.07 1.85; C 4.77 1.32 2.72"}}, {"copies": 5, "per_nm²": 4.3, "each_further_copy_eV": {"rev-vdW-DF2": 6.33, "r²SCAN+rVV10": 6.82, "optB88-vdW": 6.14, "RPBE": 9.8, "range": "3.66 eV, 50% of their mean size (0.68 eV without RPBE)", "signs": "agree"}, "mean_of_all_copies_eV": {"rev-vdW-DF2": 3.68, "r²SCAN+rVV10": 4.1, "optB88-vdW": 3.49, "RPBE": 6.31}, "in_rev-vdW-DF2": {"copies_by_their_bonds": {"N to 1 Ni; N to 1 Si": 2, "N to 1 Si (×2)": 2, "N to 1 Si": 1}, "bonds_to_the_slab_Å": {"N–Ni": "2.03 to 2.05", "N–Si": "1.84 to 1.93"}, "to_the_nearest_other_copy_Å": "2.74 to 2.86", "mean_bader_charge_e": -0.83, "work_function_eV": 1.98, "largest_move_of_a_slab_atom_Å": 0.51, "structure_Å": "C 5.72 0.34 4.84; N 5.31 0.56 3.47; C 4.08 0.87 3.24; C 3.10 1.01 4.41; N 3.62 1.18 1.97; C 2.50 2.12 1.99; C 1.02 4.80 2.57; N 0.30 5.79 1.81; C -0.44 6.68 2.42; C -0.45 6.87 3.92; N -1.20 7.52 1.67; C -2.22 8.32 2.29; C 6.63 6.86 2.59; N 5.92 7.86 1.79; C 5.52 8.98 2.42; C 5.46 8.91 3.94; N 5.22 10.10 1.76; C 4.43 11.12 2.44; C 11.63 1.12 2.90; N 11.21 2.20 2.04; C 10.58 3.22 2.58; C 10.36 3.40 4.07; N 10.15 4.21 1.76; C 9.18 5.14 2.28; C 5.21 3.68 2.52; N 4.39 4.60 1.75; C 3.81 5.62 2.41; C 3.88 5.60 3.92; N 3.12 6.54 1.73; C 2.53 7.67 2.42"}}, {"copies": 6, "per_nm²": 5.2, "each_further_copy_eV": {"rev-vdW-DF2": 7.93, "r²SCAN+rVV10": 8.24, "optB88-vdW": 7.74, "RPBE": 11.0, "range": "3.26 eV, 37% of their mean size (0.50 eV without RPBE)", "signs": "agree"}, "mean_of_all_copies_eV": {"rev-vdW-DF2": 4.39, "r²SCAN+rVV10": 4.79, "optB88-vdW": 4.2, "RPBE": 7.1}, "in_rev-vdW-DF2": {"copies_by_their_bonds": {"N to 1 Si": 3, "N to 1 Ni; N to 1 Si": 3}, "bonds_to_the_slab_Å": {"N–Ni": "2.05", "N–Si": "1.82 to 1.85"}, "to_the_nearest_other_copy_Å": "2.75", "mean_bader_charge_e": -0.76, "work_function_eV": 2.64, "largest_move_of_a_slab_atom_Å": 0.52, "structure_Å": "C 2.35 1.06 1.94; N 3.73 1.47 1.98; C 4.27 1.76 3.21; C 3.35 1.72 4.44; N 5.52 2.05 3.34; C 6.11 2.10 4.66; C 3.99 7.38 1.94; N 5.37 7.79 1.98; C 5.91 8.08 3.21; C 4.99 8.04 4.44; N 7.17 8.37 3.34; C 7.76 8.42 4.65; C -2.93 4.22 1.94; N -1.55 4.63 1.98; C -1.02 4.92 3.21; C -1.94 4.88 4.44; N 0.24 5.21 3.34; C 0.83 5.26 4.65; C -2.77 7.56 2.02; N -1.41 7.52 1.56; C -0.46 7.84 2.47; C -0.87 7.89 3.92; N 0.74 8.19 2.07; C 1.64 8.53 3.16; C 7.79 1.23 2.02; N 9.15 1.19 1.56; C 10.10 1.52 2.47; C 9.69 1.57 3.92; N 11.30 1.87 2.07; C 12.21 2.21 3.16; C 6.93 5.37 3.16; N 6.02 5.03 2.07; C 4.82 4.68 2.47; C 4.41 4.73 3.92; N 3.87 4.35 1.56; C 2.51 4.40 2.02"}}], "denser_layers": "The search stopped once further copies bound over 3.5 eV more weakly than a lone one on PET-MAD. Beyond 4 in the cell further copies bind over 3.5 eV more weakly than a lone one in rev-vdW-DF2, so those rows are forced packings. A real layer may saturate well before that.", "whether_the_methods_agree_on_further_copies": {"margin_eV": 0.05, "on_each_member's_sign": {"agree": 6, "disagree": 0}, "on_each_pair's_order": {"agree": 14, "disagree": 0, "too_close_to_tell": 1}}, "run_times": ["a search for a fragment's layers with the learned potential PET-MAD (180 atoms): 4,440 s on 16 vCPUs (Intel Xeon).", "anneals by molecular dynamics, and relaxations with a learned potential, and not DFT, 6 runs (105 to 180 atoms): 47 to 99 s each on one shared H100.", "relaxations with a learned potential, and not DFT, 6 runs (105 to 180 atoms): 2 to 3 s each on one shared H100.", "rev-vdW-DF2 relaxation of a slab in our DFT code, 26 runs (90 to 180 atoms): 40 to 1,341 s each on 16 vCPUs (AMD EPYC, Intel Xeon).", "rev-vdW-DF2 single point on a slab in our DFT code, with a search for lower electronic states, 8 runs (90 to 180 atoms): 25 to 1,178 s each on 16 vCPUs (AMD EPYC, Intel Xeon).", "r²SCAN+rVV10 single point on a slab in our DFT code, with a search for lower electronic states, 7 runs (90 to 180 atoms): 160 to 324 s each on 16 vCPUs (AMD EPYC, Intel Xeon).", "optB88-vdW single point on a slab in our DFT code, with a search for lower electronic states, 7 runs (90 to 180 atoms): 38 to 125 s each on 16 vCPUs (AMD EPYC, Intel Xeon).", "RPBE single point on a slab in our DFT code, with a search for lower electronic states, 7 runs (90 to 180 atoms): 40 to 110 s each on 16 vCPUs (AMD EPYC, Intel Xeon)."]}